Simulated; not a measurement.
{"formula": "Na3Si17", "space_group": "Fd-3m", "property": "relaxed structure and ground state", "method": {"name": "r²SCAN+D4", "program": "dft", "in_general": "The crystal is relaxed with density functional theory in a plane-wave PAW code, using r²SCAN+D4, with spin. That is r²SCAN, a meta-GGA functional, with the D4 correction for dispersion forces. DFT starts from a learned potential's guess (PET-MAD or PET-OMat) where that lies near the starting structure, and from the starting structure too where the guess goes far. A few collinear magnetic orders are tried wherever a moment survives, and the relaxation keeps the starting symmetry unless such an order lowers it. All this is at 0 K, for perfectly ordered crystals, without zero-point energy, spin–orbit coupling or a Hubbard U. D4 adds an attraction between pairs of atoms, whose strength goes by their elements, their numbers of neighbours and their estimated charges, and a term for triples. For many elements the pairs' strength can change abruptly with the number of neighbours, which put steps of up to 40 meV per atom in the energies of their measured crystals as we scaled the cells. Such steps turned up with Be, Na, Mg, K, Ca, Cr, Mn, Fe, Co, Ni, Rb, Sr, Tc, Ru, Pd, In, Sn, Cs, Ba, Eu, Re, Os, Tl and Pb, though seldom with some of them. Smaller ones, of up to about 7 meV per atom, also turned up with some of the other elements, most often Mo and W."}, "notes": ["The dispersion term of r²SCAN+D4 can change abruptly with an atom's number of neighbours. As we scaled measured crystals' cells, this put steps of up to 18 meV per atom in the energies of some with Na. We didn't check this crystal or its elements' references for such a step. One could make its cell and energy wrong."], "values": {"volume_Å3_per_atom": 19.82, "density_g_per_cm3": 2.29, "formation_energy_eV_per_atom": -0.012, "band_gap_eV": 0.0, "magnetic_order": "none"}, "structure": {"origin_choice": 2, "cell": {"a": 14.692}, "sites": [["Na", "8a", 0.125, 0.125, 0.125], ["Na", "16d", 0.5, 0.5, 0.5], ["Si", "8b", 0.375, 0.375, 0.375], ["Si", "32e", 0.2822, 0.2822, 0.2822], ["Si", "96g", 0.0674, 0.0674, 0.871]], "relaxed_in": "r²SCAN+D4", "starting_structure": "a measured one from the Crystallography Open Database", "before_relaxation": {"space_group": "Fd-3m", "origin_choice": 2, "cell": {"a": 14.716}, "sites": [["Na", "8a", 0.125, 0.125, 0.125], ["Na", "16d", 0.5, 0.5, 0.5], ["Si", "8b", 0.375, 0.375, 0.375], ["Si", "32e", 0.282, 0.282, 0.282], ["Si", "96g", 0.0674, 0.0674, 0.8712]]}}, "measured": ["Measured at an unlisted temperature: a = 14.716 Å (Stefanoski et al., Crystal Growth & Design, 2013; COD 4507227). The relaxed volume is 0.5% smaller. In the measured cell, the relaxed fractional coordinates put every atom within 0.01 Å of its measured place."], "notes_on_the_results": {"notes": ["Relaxed Na₃Si₁₇: space group Fd-3m, 40 atoms in the primitive cell, 19.82 Å³ per atom, 2.29 g/cm³", "Neighbours: Na1 has 28 Si (12 at 3.92 and 16 at 4.00 Å). Na2 has 20 Si (2 at 3.18, 6 at 3.27 and 12 at 3.37 Å). Si1 has 4 Si at 2.36 Å and 4 Na at 3.18 Å. Si2 has 4 Si (1 at 2.36 and 3 at 2.37 Å) and 3 Na at 3.27 Å. Si3 has 4 Si (2 at 2.36, 1 at 2.37 and 1 at 2.39 Å) and 2 Na at 3.37 Å [2 more Na at 3.92 to 4.00 Å].", "Formation energy: −0.012 eV per atom, from bcc Na (space group Im-3m) and Si (space group Fd-3m).", "Magnetism: no moments survive from a start with parallel spins.", "Band gap (r²SCAN+D4): none, so it is a metal. Its Fermi level lies about 0.8 eV above a gap of about 1.0 eV, with 6 electrons between them for every 40 atoms. The density of states at the Fermi level, averaged over about 0.1 eV, is 0.28 per eV per atom."]}, "run_times": {"this_calculation": ["The learned potential PET-MAD, first guess at the structure, which DFT may not use (40 atoms): 10 s on 4 vCPUs (Intel Xeon).", "r²SCAN+D4 single point (40 atoms, 16 k-points, spin-polarised): 41 s on 4 vCPUs (Intel Xeon).", "r²SCAN+D4 single point, 2 runs (40 atoms, 4×4×4 k-mesh, light settings): 7 s and 9 s (spin-polarised) on 16 vCPUs.", "r²SCAN+D4 relaxation, 2 runs (40 atoms): 9 s (4×4×4 k-mesh, 5 steps) and 13 s (5×5×5 k-mesh, 3 steps) on 16 vCPUs.", "r²SCAN+D4 single point with band energies (40 atoms, 4×4×4 k-mesh, bands at 32 k-points): 11 s on 16 vCPUs (AMD EPYC).", "Together these used 16 vCPU-minutes."]}}